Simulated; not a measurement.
{"formula": "SrLa2Zn", "space_group": "P4/mmm", "property": "Bader charges", "method": {"name": "r²SCAN, with Bader's analysis of the density", "program": "our DFT code", "known_error": "In our tests on over 100 crystals, our DFT code's and VASP's mean charges of an element differed by 0.01 e in the median, and by about 0.3 e at most, in perchlorates, where our DFT code's match a calculation with all the electrons."}, "notes": ["A Bader charge is not an oxidation state: in a salt it's usually smaller, and in an alloy it also counts how the atoms share the space.", "Our own script averages the atoms' charges, and gives any maximum of the density on a bond between two like atoms of a non-metal or metalloid to those atoms.", "Electrons between the atoms, as in an electride, count as an atom's unless the density has a maximum there."], "values": {"mean_charges_e": {"Sr": 0.95, "La": 0.28, "Zn": -1.51}, "mean_basin_volumes_Å3": {"Sr": 30.5, "La": 42.8, "Zn": 32.3}}, "structure": {"cell": {"a": 3.904, "c": 9.732}, "sites": [["Sr", "1a", 0, 0, 0], ["La", "2h", 0.5, 0.5, 0.337], ["Zn", "1b", 0, 0, 0.5]], "relaxed_in": "r²SCAN", "starting_structure": "a calculated one from the Alexandria database"}, "ground_state": {"method": "r²SCAN", "program": "our DFT code", "energy_above_hull_meV_per_atom": 73, "magnetic_order": "none"}, "run_times": {"this_property": ["Our DFT code, r²SCAN single point with Bader charges (4 atoms, 1,440 k-points): 27 s on 4 vCPUs (AMD EPYC)."]}}